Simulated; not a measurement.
{"formula": "RhPS", "space_group": "P2_13", "property": "dielectric response", "method": {"name": "r²SCAN perturbation theory, at 0 K", "program": "dft", "known_error": "In our tests against measurements, in r²SCAN, electronic permittivities over 5, in transition metals' compounds, were typically 16% too high (12 crystals), and static ones under 20 in those compounds were 13% off (10, mostly measured at room temperature)."}, "notes": ["The indices and the reflectance, at normal incidence, hold well below the gap and above the vibrations, and the polarisability is by Clausius and Mossotti's relation.", "Tensors have x along a and y in the plane of a and b, and a Born tensor is that of the atom at its site's listed position, with a row for each direction of the field.", "The listed frequencies are harmonic, at Γ and transverse, with each degenerate set given once. Stability away from Γ wasn't calculated.", "The static permittivity is for a cell that keeps its shape, so it leaves out any part from a piezoelectric strain.", "The remaining notes are on the crystal's structure and ground state.", "The gap in r²SCAN is typically 20 to 30% too narrow, by our tests."], "caution": "Some of these results are doubtful; see the notes after them.", "values": {"static_permittivity": 18.3, "electronic_permittivity": 15.6, "ionic_permittivity": 2.67, "refractive_index": 3.96, "principal_refractive_indices": [3.955, 3.955, 3.955], "birefringence": 0.0, "reflectance_below_the_gap": 0.356, "electronic_polarisability_Å3_per_formula_unit": 9.0, "static_permittivity_tensor": [[18.3, 0, 0], [0, 18.3, 0], [0, 0, 18.3]], "electronic_permittivity_tensor": [[15.6, 0, 0], [0, 15.6, 0], [0, 0, 15.6]], "born_charges_e": [{"site": "Rh", "mean": -2.66, "tensor": [[-2.66, -0.48, -0.6], [-0.6, -2.66, -0.48], [-0.48, -0.6, -2.66]]}, {"site": "P", "mean": 2.74, "tensor": [[2.74, 0.19, 0.39], [0.39, 2.74, 0.19], [0.19, 0.39, 2.74]]}, {"site": "S", "mean": -0.08, "tensor": [[-0.08, 0.55, -0.04], [-0.04, -0.08, 0.55], [0.55, -0.04, -0.08]]}], "infrared_active_frequencies_cm-1": [171, 225, 315, 337, 346, 381, 415, 468], "permittivity_that_each_adds": [0.13, 0.1, 0.52, 0.11, 0.12, 1.05, 0.42, 0.23], "other_optical_frequencies_cm-1": [168, 183, 303, 330, 365, 437], "highest_polar_longitudinal_frequency_cm-1": 473}, "structure": {"cell": {"a": 5.664}, "sites": [["Rh", "4a", 0.0065, 0.0065, 0.0065], ["P", "4a", 0.6097, 0.6097, 0.6097], ["S", "4a", 0.39, 0.39, 0.39]], "relaxed_in": "r²SCAN", "starting_structure": "a calculated one from the Materials Project"}, "ground_state": {"method": "r²SCAN", "program": "dft", "energy_above_hull_meV_per_atom": 17, "magnetic_order": "none"}, "notes_on_the_results": {"notes": ["The k-mesh may be coarse for the vibrations. It wasn't refined further, since a small error in their forces would change the static permittivity by under 4%.", "Of the 2.67 that the ions add to the mean permittivity, 1.05 comes from the vibration at 381 cm⁻¹ (kinetic energy 80% P and 16% Rh), 0.52 from that at 315 cm⁻¹ (45% S, 35% P and 20% Rh) and 0.42 from that at 415 cm⁻¹ (80% P and 16% S). The lowest vibration that adds 0.1 or more is at 171 cm⁻¹ (79% Rh and 11% S), and adds 0.13. The polar vibrations' mean frequency, weighted by what each adds and taken over inverse squares, is 331 cm⁻¹.", "The lowest optical vibration's kinetic energy is 80% Rh and 10% P, and the highest one's 53% P and 47% S.", "The remaining notes are on the crystal's structure and ground state.", "The crystal lies 17 meV per atom above another structure of this formula, one from Alexandria in space group Pca2_1."]}, "run_times": {"this_property": ["r²SCAN DFPT Γ-point phonons, permittivity and Born charges with their ground state (12 atoms, 5×5×5 k-mesh, further k-points of its own for the field's response): 28 s on 16 vCPUs (AMD EPYC)."]}}